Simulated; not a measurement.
{"formula": "Th4PaO10", "space_group": "I4/m", "property": "magnetic ground state among collinear orders", "method": {"name": "r²SCAN", "program": "dft", "known_error": "On compounds of Ce, Yb and the actinides in our tests, it told rightly whether a magnet has a net moment or is an antiferromagnet in 29 of 41, and gave moments to 30 of 43 that have no magnetic order. Its competing phases and elements may have used any of our builds. Put on one zero, their energies agreed within 0.13 meV per atom in nine of ten, but about one magnetic run in fifty ended in another state."}, "notes": ["The moments are spins alone, and a site's is that within a sphere whose radius is about 0.4 of its atom's shortest bond.", "The values with spin–orbit coupling rest on a further run, with no atom moved and the spins started along c. All the others leave it out.", "Few compounds of Pa have been made, so a missing competing phase is likelier than usual.", "A partly filled 5f shell has several states in r²SCAN, and a calculation can end in one that is up to 0.1 eV per atom above the lowest, with another gap and another ranking of the magnetic orders.", "The moments on protactinium are the spins alone, without the orbital moment, which opposes the spin and is usually as large or larger. The real moments on protactinium, and their order, may be quite different, or they may vanish.", "r²SCAN puts the filled 5f levels of protactinium too high and the empty ones too low, so the real gap may be much wider than r²SCAN's, as it was by 1.5 to 2 eV in our tests of three dioxides.", "With spin–orbit coupling a gap in r²SCAN is usually too narrow, so it needn't be nearer the real one than the gap without."], "caution": "Some of these results are doubtful; see the notes after them.", "structure": {"cell": {"a": 8.828, "c": 5.583}, "sites": [["Th", "8h", 0.2007, 0.4, 0], ["Pa", "2a", 0, 0, 0], ["O", "4d", 0, 0.5, 0.25], ["O", "16i", 0.0995, 0.1983, 0.2477]], "relaxed_in": "r²SCAN", "starting_structure": "a calculated one from the Alexandria database"}, "values": {"magnetic_order": "ferromagnetic", "kind_of_order_is_decided_in_this_method": false, "net_moment_μB_per_formula_unit": 1.0, "magnetisation_T": 0.054, "site_moments_μB": {"Pa": 0.76}, "with_spin_orbit": {"sizes_of_spin_moments_μB": {"Pa": 0.67}, "net_spin_moment_μB_per_formula_unit": 0.91}, "without_it_on_the_same_k_points": {"sizes_of_spin_moments_μB": {"Pa": 0.76}, "net_spin_moment_μB_per_formula_unit": 1.0}, "list_of_orders_from_another_structure_or_filling": [{"order": "spins opposed in all of the Pa–Pa pairs at 5.58 Å and half at 6.84 Å", "energy_meV_per_magnetic_atom": -60}, {"order": "parallel spins", "energy_meV_per_magnetic_atom": 0}, {"order": "spins opposed in none of the Pa–Pa pairs at 5.58 Å and half at 6.84 Å", "energy_meV_per_magnetic_atom": 0.3}, {"order": "spins opposed in none of the Pa–Pa pairs at 5.58 Å and all at 6.84 Å", "energy_meV_per_magnetic_atom": 0.6}]}, "ground_state": {"method": "r²SCAN", "program": "dft", "energy_above_hull_meV_per_atom": 8}, "notes_on_the_results": {"notes": ["Opposed spins lay about as low or lower in the rougher runs, and that order may not have been relaxed in the structure by which parallel spins then gained, so the kind of order isn't decided.", "By their coarse meshes of k-points, the list's energies can be several meV off.", "This is the lowest state found from five collinear starts. The list's distances and energies, per Pa, are from rougher runs with fewer k-points, on the structure to which parallel spins first relaxed. With the two compared states relaxed and with the full k-points, the best other state lies 1.1 meV per Pa higher. The list leaves out the state without moments, which lies at +245.", "Parallel spins gain 79 meV per Pa by a distortion that changes the crystal's symmetry, to which an opposed order led, and the comparison allows for that. Much of that gain may come from another filling of the f orbitals, and not from the atoms' moves.", "A distortion to a lower symmetry strains the crystal by up to 0.4% and shifts atoms by up to 0.03 Å, which is averaged out in the structure that is given. Before that averaging, Pa has 8 O (4 at 2.37 and 4 at 2.43 Å).", "The list is from before parallel spins gained 79 meV per Pa, so its differences hold much of that gain, and aren't couplings of the spins."]}}